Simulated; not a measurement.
{"formula": "Sc3Co2RuSn3", "space_group": "P-62m", "property": "magnetic moments under pressure", "method": {"name": "r²SCAN, from cells of slightly less and more volume with the shape and atoms relaxed, at 0 K", "program": "dft", "known_error": "In our tests of r²SCAN on three strongly magnetic metals, the net moment's fall with pressure was within 12% of the measured one in two of them, but three times too small in YFe₂, and in 29 crystals whose d ln m/d ln V was 1 or more, another meta-GGA found no magnetic order in half, and typically differed by a factor of two in the rest."}, "notes": ["The values leave out spin–orbit coupling.", "The remaining notes are on the crystal's structure and ground state.", "r²SCAN puts the magnetic metals Cr, Fe and Co too low in energy beside many of their compounds, so one that has been made can seem unstable, most of all where that element is among its competing phases.", "r²SCAN can give a metal moments that are too large, or that the real one lacks, and can choose the wrong order."], "caution": "The crystal's structure or ground state is in some doubt; see the notes after the results.", "values": {"log_moment_slope_with_log_volume": 2.27, "hydrostatic_bulk_modulus_GPa": 109}, "structure": {"cell": {"a": 7.46, "c": 3.364}, "sites": [["Sc", "3f", 0.3867, 0, 0], ["Co", "2d", "1/3", "2/3", 0.5], ["Ru", "1a", 0, 0, 0], ["Sn", "3g", 0.7127, 0, 0.5]], "relaxed_in": "r²SCAN", "starting_structure": "a calculated one from the Alexandria database"}, "ground_state": {"method": "r²SCAN", "program": "dft", "energy_above_hull_meV_per_atom": 63, "magnetic_order": "antiferromagnetic"}, "notes_on_the_results": {"notes": ["With 2% less and more volume (steps of 0.02 in ln V), and the shape and atoms relaxed, in the same magnetic order, the pressure changes by +2.30 and −2.07 GPa, which is a bulk modulus of 109 GPa. Each 1% of volume changes a by 0.26% and c by 0.48%.", "The integral of the spin density's size, which is 0.43 μB per atom, changes by −4.53% when squeezed and by +4.56% when stretched, so d ln m/d ln V is 2.27.", "The remaining notes are on the crystal's structure and ground state.", "In its magnetic order, a distortion shifts atoms by up to 0.02 Å, which is averaged out in the structure that is given."]}, "run_times": {"this_property": ["r²SCAN relaxation in a fixed cell, 8 runs (18 atoms, 270 k-points, spin-polarised): from 85 s (3 steps) to 6.2 min (4 steps) on 16 vCPUs, summing to 27 min."]}}